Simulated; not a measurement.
{"formula": "Ba2ZrGeO6", "space_group": "Fm-3m", "property": "Seebeck coefficient against doping and temperature", "of": {"carriers": "electrons"}, "method": {"name": "Boltzmann equation at a constant relaxation time, on r²SCAN's bands with spin–orbit coupling", "program": "The DFT code and BoltzTraP2 26.3.1", "known_error": "In our only tests with gaps over 1 eV in r²SCAN, on three oxides and TiCoSb, whose gaps reach 2.2 eV, it fell short of all 14 measured coefficients, typically by a third."}, "notes": ["BoltzTraP2 interpolated the bands from 78 k-points that symmetry leaves distinct, and misses further points near the edges by about 1 meV.", "Each mass is that of one parabolic band with as many electrons and the same conductivity or Seebeck coefficient.", "While one sign of carrier conducts, the coefficient depends on how the relaxation time changes with energy, and not on its length. The second set of values has scattering in proportion to the density of states, which in doped crystals missed measurements by more, nearly always falling short, and sometimes had the wrong sign.", "Doping only moves the Fermi level in the static crystal's bands, which is crude at 10²¹ per cm³. Phonon drag and polarons are left out, and whether the crystal can be so doped or so heated isn't calculated.", "The remaining notes are on the crystal's structure and ground state.", "The gap in r²SCAN is typically 20 to 30% too narrow, by our tests."], "caution": "Some of these results are doubtful; see the notes after them.", "structure": {"cell": {"a": 8.088}, "sites": [["Ba", "8c", 0.25, 0.25, 0.25], ["Zr", "4a", 0, 0, 0], ["Ge", "4b", 0.5, 0.5, 0.5], ["O", "24e", 0.2607, 0, 0]], "relaxed_in": "r²SCAN", "starting_structure": "a calculated one from the Alexandria database"}, "values": {"net_doping_per_cm3": [1e+18, 1e+19, 1e+20, 1e+21], "seebeck_coefficient_microvolt_per_K": {"300 K": [-503, -310, -154, -70], "600 K": [-651, -454, -269, -127], "900 K": [-736, -538, -344, -176]}, "seebeck_coefficient_with_scattering_by_density_of_states_microvolt_per_K": {"300 K": [-419, -225, -54, -16], "600 K": [-532, -334, -149, -35], "900 K": [-612, -414, -221, -68]}, "conductivity_over_relaxation_time_1e18_per_ohm_m_s": {"300 K": [0.059, 0.58, 5.2, 34], "600 K": [0.043, 0.43, 4.0, 31], "900 K": [0.033, 0.32, 3.2, 26]}, "fermi_level_above_the_conduction_band_bottom_eV": {"300 K": [-0.08, -0.02, 0.06, 0.19], "600 K": [-0.25, -0.12, 0.0, 0.17], "900 K": [-0.45, -0.27, -0.08, 0.12]}, "conductivity_mass_in_electron_masses": {"300 K": [0.48, 0.48, 0.54, 0.82], "600 K": [0.66, 0.66, 0.7, 0.92], "900 K": [0.87, 0.87, 0.89, 1.1]}, "seebeck_mass_in_electron_masses": {"300 K": [1.1, 1.1, 1.4, 2.4], "600 K": [1.7, 1.7, 1.8, 2.4], "900 K": [2.2, 2.2, 2.2, 2.6]}, "highest_power_factor_over_relaxation_time_1e10_W_per_m_K2_s": {"300 K": 17, "600 K": 50, "900 K": 81}, "doping_at_that_power_factor_per_cm3": {"300 K": 7e+20, "600 K": 1e+21, "900 K": 1e+21}, "seebeck_coefficient_at_that_power_factor_microvolt_per_K": {"300 K": -82, "600 K": -127, "900 K": -176}, "with_a_coefficient_of_at_least_100_microvolt_per_K": {"highest_power_factor_over_relaxation_time_1e10_W_per_m_K2_s": {"300 K": 16}, "doping_at_that_power_factor_per_cm3": {"300 K": 4e+20}, "seebeck_coefficient_at_that_power_factor_microvolt_per_K": {"300 K": -101}}, "gap_of_these_bands_eV": 4.48}, "ground_state": {"method": "r²SCAN", "program": "dft", "energy_above_hull_meV_per_atom": 32, "magnetic_order": "none"}, "notes_on_the_results": {"notes": ["The bands have a gap of 4.48 eV, against a gap of 4.49 eV without spin–orbit coupling.", "Within 0.3 eV of their bottom, the conduction bands have minima at X (3 valleys), at Γ (one valley, shared by 2 bands, 0.08 eV higher) and at Γ (one valley, 0.17 eV higher). Valleys with a barrier of under 15 meV between them count as one.", "The highest power factor is sought among the dopings of 10¹⁷ to 10²¹ per cm³ that give the coefficient the carriers' own sign, and leave the Fermi level within 0.5 eV of the gap. At 600 and 900 K it is still rising at one of those limits. At 300 K its coefficient is under 100 μV/K in size, so the carriers' own conduction of heat would leave a poor thermoelectric."]}, "run_times": {"this_property": ["r²SCAN+SOC single point with band energies, 2 runs (10 atoms, 4×4×4 k-mesh): 19 s (bands at 20 k-points) and 20 s (bands at 19 k-points) on 4 vCPUs (Intel Xeon).", "r²SCAN+SOC single point with band energies (10 atoms, 4×4×4 k-mesh, bands at 63 k-points): 15 s on 16 vCPUs (Intel Xeon).", "BoltzTraP2, band interpolation and Boltzmann transport (10 atoms, 15 bands, 78 irreducible k-points): 6 s on 4 vCPUs (AMD EPYC).", "BoltzTraP2, band interpolation and search for valleys (10 atoms, 15 bands, 78 irreducible k-points): 2 s on 4 vCPUs (AMD EPYC).", "Together these used 7.1 vCPU-minutes."]}}